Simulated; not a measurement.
{"formula": "Cs3Mn2Br2Cl5", "space_group": "I4/mmm", "property": "orbital make-up of the electronic states", "method": {"name": "r²SCAN+U+rVV10 (U = 1.7 eV on Mn), with Löwdin's projections of the states", "program": "our DFT code", "known_error": "In our tests on eleven compounds of Cr to Ni, VASP's U, which acts on other orbitals than our DFT code's, gave the d states 1 to 9 points more of the valence edge, in one made the lowest empty state another band's, and moved the d states' centre up by up to 0.4 eV and the anion's p down by up to 0.6 in the five where those were compared, while another choice of orbitals often changes a share by 10 to 60% of itself."}, "notes": ["Our DFT code projects the states on free atoms' orbitals, made orthogonal by Löwdin's method, and our own script averages over energy, so counts and shares are approximate.", "A shell's centre is the mean energy of the middle 80% of its filled states, over all its element's atoms, and its marks are the means around their 10% and 90% points. Its count includes its share of the bonds, so a formally empty shell has one too.", "Energies are from the valence-band top, and states are counted down to −12 eV, or −17 for Cs 5p, Br 4p and Cl 3p. A shell may have gaps between its marks, so its centre is a mean and needn't be a level. Weight in a distant band can pull a mark far out, and the centre too.", "The U lowers the filled states of the shell that it acts on and raises the empty ones, so these figures depend on its size.", "The shares of the highest filled and the lowest empty state are means over any states that are degenerate with them. Those within 0.3 eV can differ, since a flatter band nearby can outweigh that state.", "The rest of the states lies in shells that aren't named, such as most elements' outer s, or in no orbital, as between the atoms. At the lowest empty state it is so large that the named shells are a poor description. Most metals' empty p shells aren't projected on, so their neighbours' counts and shares take in part of that weight.", "The empty d shell of Cs isn't projected on, so the other atoms' shares take in part of that weight.", "These states are calculated without spin–orbit coupling, which would split Br 4p and Cs 5p.", "The remaining notes are on the crystal's structure and ground state.", "In our tests on five chlorides and bromides, the gap in r²SCAN with a U was up to 1.5 eV too narrow.", "r²SCAN+U+rVV10 can choose the wrong magnetic order, or give one to a crystal that really has none."], "structure": {"cell": {"a": 5.135, "c": 27.563}, "sites": [["Cs", "2a", 0, 0, 0], ["Cs", "4e", 0, 0, 0.1789], ["Mn", "4e", 0, 0, 0.4071], ["Br", "4e", 0, 0, 0.3102], ["Cl", "2b", 0, 0, 0.5], ["Cl", "8g", 0, 0.5, 0.0909]], "relaxed_in": "r²SCAN+U+rVV10 (U = 1.7 eV on Mn)", "starting_structure": "a calculated one from the Alexandria database"}, "values": {"filled_shells": {"Cs 5p": {"electrons_per_atom": 6.0, "centre_eV": -6.33, "lower_mark_eV": -6.5, "upper_mark_eV": -5.8}, "Mn 3d": {"electrons_per_atom": 5.2, "centre_eV": -2.65, "lower_mark_eV": -3.8, "upper_mark_eV": -0.6}, "Br 4p": {"electrons_per_atom": 5.7, "centre_eV": -0.95, "lower_mark_eV": -2.4, "upper_mark_eV": -0.4}, "Cl 3p": {"electrons_per_atom": 5.7, "centre_eV": -1.84, "lower_mark_eV": -3.7, "upper_mark_eV": -0.7}}, "shares_within_0.3_eV_of_the_valence_band_top_percent": {"Br 4p": 36, "Cl 3p": 33, "Mn 3d": 28, "the rest": 3}, "shares_within_0.3_eV_of_the_conduction_band_bottom_percent": {"Mn 3d": 80, "Cl 3p": 2, "Br 4p": 1, "the rest": 17}, "shares_of_the_highest_filled_state_percent": {"Br 4p": 38, "Cl 3p": 33, "Mn 3d": 27, "the rest": 2}, "shares_of_the_lowest_empty_state_percent": {"Br 4p": 3, "Mn 3d": 3, "Cl 3p": 1, "the rest": 93}}, "ground_state": {"method": "r²SCAN+U+rVV10", "program": "our DFT code", "energy_above_hull_meV_per_atom": 0, "magnetic_order": "antiferromagnetic"}, "notes_on_the_results": {"notes": ["The highest energy at which Cs 5p holds most of the states is −6.09 eV, and the next band begins 1.40 eV above that."]}, "run_times": {"this_property": ["Our DFT code, r²SCAN+U+rVV10 single point with density of states (24 atoms, 4×4×4 k-mesh, 8×8×8 k-mesh for the density of states, spin-polarised): 3.1 min on 16 vCPUs (Intel Xeon)."]}}